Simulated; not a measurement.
{"formula": "Bi3TiTaO9", "space_group": "P2_1", "property": "spin–orbit splittings at the band edges", "method": {"name": "r²SCAN with spin–orbit coupling", "program": "dft", "known_error": "In our tests on 11 semiconductors with no atom heavier than tellurium, r²SCAN's split-off energies were typically 5% under the measured ones (in Carrier and Wei, arXiv:cond-mat/0403409), while its gaps are usually too narrow, and its spin splittings have had only one test against measurement (Sakano et al., arXiv:1205.3005)."}, "notes": ["The bands, and so the gap, were made self-consistent with spin–orbit coupling, with no atom moved.", "Coordinates of k are in the reciprocal axes of the conventional cell.", "The remaining notes are on the crystal's structure and ground state.", "With spin–orbit coupling a gap in r²SCAN is usually too narrow, so it needn't be nearer the real one than the gap without."], "structure": {"cell": {"a": 5.39, "b": 5.445, "c": 12.974, "beta": 101.76}, "sites": [["Bi", "2a", 0.0257, 0, 0.1004], ["Bi", "2a", 0.2587, 0.0091, 0.501], ["Bi", "2a", 0.428, 0.9932, 0.8985], ["Ti", "2a", 0.3341, 0.5609, 0.6762], ["Ta", "2a", 0.1654, 0.5642, 0.3262], ["O", "2a", 0.0316, 0.5666, 0.1822], ["O", "2a", 0.0321, 0.7985, 0.631], ["O", "2a", 0.0965, 0.2993, 0.6324], ["O", "2a", 0.2395, 0.77, 0.9994], ["O", "2a", 0.2605, 0.2704, 0.9995], ["O", "2a", 0.3236, 0.6019, 0.4973], ["O", "2a", 0.3406, 0.5747, 0.8136], ["O", "2a", 0.3678, 0.8788, 0.3295], ["O", "2a", 0.4702, 0.3763, 0.3309]], "relaxed_in": "r²SCAN", "starting_structure": "a guess, made by putting other elements into another crystal's structure, and relaxing or resizing it with learned potentials"}, "values": {"r²SCAN_gap_without_the_coupling_eV": 3.09, "r²SCAN_gap_with_the_coupling_eV": 2.8, "valence_top_at": "near k = (0.25, 0, −0.08)", "conduction_bottom_at": "near k = (0, 0, 0.25)", "valence_spin_splitting_meV": 7, "conduction_spin_splitting_meV": 97, "conduction_spin_splitting_coefficient_α_eV_Å": 0.48}, "ground_state": {"method": "r²SCAN", "program": "dft", "energy_above_hull_meV_per_atom": 0, "magnetic_order": "none"}, "notes_on_the_results": {"notes": ["Without the coupling, neither edge is a threefold level that lies clear of the other bands, so no split-off energy is given.", "Spins at the valence edge: the band's two branches lie 7.3 meV apart. The edge is a valley away from the k-points at which time reversal makes them meet, so it has no linear coefficient.", "Spins at the conduction edge: the band's two branches lie 97 meV apart. The edge lies 0.124 Å⁻¹ from Γ, where time reversal makes them meet, and 33 meV lower than the band there. Near Γ they part by 2αk, with a linear coefficient α of 0.48 eV Å along [1 0 2], 0.39 along [1 0 0], and next to nothing at right angles to both. The spins keep mostly to one axis, along [1 0 0]. Their component along it makes up 93% of their squared length, with each direction of k weighted by its splitting squared. But the spin–orbit field that splits the branches keeps less to one axis than the spins do, since they follow it more fully along some axes than along others. The field's share, which is the largest α² over the sum of α² along α's three principal axes, is 60%, and counts as the overall share. Rashba's pattern makes up 25% of the spins' squared length, with the same weights.", "The remaining notes are on the crystal's structure and ground state.", "Without spin–orbit coupling, a wide gap in r²SCAN of an oxide of Bi is typically within about 10% of the measured edge of absorption."]}, "run_times": {"this_property": ["r²SCAN+SOC single point with band energies (28 atoms, 30 k-points, with a search for the band edges over many further k-points): 3.0 min on 16 vCPUs (AMD EPYC)."]}}